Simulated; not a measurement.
{"formula": "Cs2UBr2F4", "space_group": "Immm", "property": "effective masses", "method": {"name": "r²SCAN+U without spin–orbit coupling or phonons, as the bare bands' conductivity masses, averaged over each edge's carriers at 300 K", "program": "The DFT code and BoltzTraP2 26.3.1"}, "notes": ["A carrier's mass is the harmonic mean over directions.", "The distance to the next band is the least at one k-point, among the states within 0.1 eV of the edge.", "A density-of-states mass is that of one band with both spins which would hold as many carriers.", "The moments are held in their order, which a real crystal may have lost at 300 K. Another order, even of nearly the same energy, can halve or double a heavy mass.", "Values are capped at 50 mₑ. A heavier mass is only rough, and the interpolation's noise can make it far too light.", "These masses can depend strongly on the U, and with the same U two codes differed by a quarter in one of our tests. Real carriers in such a crystal may hop as small polarons, which are left out.", "In reality an actinide's 5f bands are much changed by spin–orbit coupling and by correlation, which are left out, so the figures for any edge that is made of them are only a rough guide.", "The remaining notes are on the crystal's structure and ground state.", "The ground state's moments on uranium are the spins alone, without the orbital moments that spin–orbit coupling brings. The real moments on uranium, and their order, may be quite different, or they may vanish.", "An order of f orbitals can distort a crystal far more here than it really does.", "In our tests on UO₂, CeO₂ and CeF₃, the gap in r²SCAN+U was about 1 to 3 eV too narrow (against the measured gaps in Chen and Kaltsoyannis, J. Phys. Chem. C 126, 11426, 2022; Lukens et al., Chemical Science, 2023; and Itoh et al., Journal of Luminescence, 2009).", "With spin–orbit coupling a gap in r²SCAN+U is usually too narrow, so it needn't be nearer the real one than the gap without.", "r²SCAN+U can choose the wrong magnetic order, or give one to a crystal that really has none."], "caution": "Some of these results are doubtful; see the notes after them.", "structure": {"cell": {"a": 7.333, "b": 7.434, "c": 9.87}, "sites": [["Cs", "4i", 0, 0, 0.2311], ["U", "2b", 0, 0.5, 0.5], ["Br", "4j", 0.5, 0, 0.2917], ["F", "8n", 0.2883, 0.1968, 0]], "relaxed_in": "r²SCAN+U (U = 1 eV on uranium)", "starting_structure": "a calculated one from the Alexandria database"}, "values": {"electron_mass_mₑ": "over 50", "electron_masses_by_direction_mₑ": {"along a": "over 50", "along b": "over 50", "along c": "over 50"}, "electron_density_of_states_mass_mₑ": 27, "effective_density_of_conduction_states_at_300_K_per_cm3": 3.6e+21, "conduction_bottom_at": "Γ", "distance_to_the_next_conduction_band_of_its_spin_eV": 0.19, "distance_to_the_conduction_bottom_of_the_other_spin_eV": 0.51, "hole_mass_mₑ": "over 50", "hole_masses_by_direction_mₑ": {"along c": "over 50", "along b": "over 50", "along a": "over 50"}, "hole_density_of_states_mass_mₑ": 19, "effective_density_of_valence_states_at_300_K_per_cm3": 2.1e+21, "valence_top_at": "Γ", "distance_to_the_next_valence_band_of_its_spin_eV": 0.1, "distance_to_the_valence_top_of_the_other_spin_eV": 1.84}, "ground_state": {"method": "r²SCAN+U", "program": "dft", "energy_above_hull_meV_per_atom": 127, "magnetic_order": "ferromagnetic", "kind_of_order_is_decided_in_this_method": false}, "notes_on_the_results": {"notes": ["Electrons, whose edge lies at Γ: 26000 mₑ along a, 32000 along b and 47000 along c, with a harmonic mean of 33000. Their density-of-states mass, that of one band with both spins which would hold as many carriers as all their valleys do, is 27.2 mₑ. At the edge's own wavevector, the next band of its spin lies 0.25 eV higher. Among the states within 0.1 eV of the edge, that vertical distance falls to about 0.19 eV. The other spin's edge lies about 0.51 eV higher.", "Holes, whose edge lies at Γ: 110 mₑ along c, 240 along b and 450 along a, with a harmonic mean of 200. Their density-of-states mass, that of one band with both spins which would hold as many carriers as all their valleys do, is 19.4 mₑ. At the edge's own wavevector, the next band of its spin lies 0.12 eV lower. Among the states within 0.1 eV of the edge, that vertical distance falls to about 0.10 eV. The other spin's edge lies about 1.84 eV lower.", "The remaining notes are on the crystal's structure and ground state.", "The crystal's relaxation began in space group I4/mmm with 9 atoms in the primitive cell, and didn't keep that symmetry.", "The magnetic order is undecided, since the lowest states are too close to rank with confidence. The spins lie 7.2 Å or more apart and hardly couple, so they would be paramagnetic at all but the lowest temperatures."], "on_the_method": {"known_error": "We have no test on magnets or on bands as narrow as its electrons' and holes', whose masses depend strongly on the functional and the U, and whose real carriers often hop as small polarons."}}, "run_times": {"this_property": ["r²SCAN+U single point with band energies, 4 runs (9 atoms, 144 k-points, spin-polarised): from 18 s (bands at 38 k-points) to 42 s (bands at 320 k-points) on 16 vCPUs (Intel Xeon), summing to 2.1 min.", "r²SCAN+U single point with band energies (9 atoms, 144 k-points, bands at 2 k-points, spin-polarised): 56 s on 4 vCPUs (Intel Xeon).", "BoltzTraP2, band interpolation and Boltzmann transport (9 atoms, 5 bands, 47 irreducible k-points): 3 s on 4 vCPUs (AMD EPYC).", "Together these used 38 vCPU-minutes."]}}